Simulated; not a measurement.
{"formula": "BiGaIr2S6", "space_group": "P2_1/m", "property": "electric field gradients and quadrupole couplings", "method": {"name": "r²SCAN", "program": "dft", "known_error": "These runs use's own PAW data, which differ from the ground state's."}, "notes": ["Spin–orbit coupling is left out, which can move the gradients at and beside Bi and Ir. In our tests it moved some heavy elements' by next to nothing, and Bi's in Bi₂Se₃ by over half."], "caution": "Some of these results are doubtful; see the notes after them.", "values": {"sites": {"Bi": {"Vzz_1e21_V_per_m2": -47.1, "asymmetry": 0.9, "Vzz_axis": "at 52° to its shortest bond (to S)", "isotope": "209Bi", "quadrupole_coupling_size_MHz": 480, "highest_NQR_line_MHz": 74.5}, "Ga": {"Vzz_1e21_V_per_m2": -6.05, "asymmetry": 0.97, "isotope": "69Ga", "quadrupole_coupling_size_MHz": 25.0, "highest_NQR_line_MHz": 14.3}, "Ir1": {"Vzz_1e21_V_per_m2": 9.31, "asymmetry": 0.56, "isotope": "191Ir", "quadrupole_coupling_size_MHz": 184, "highest_NQR_line_MHz": 96.5}, "Ir2": {"Vzz_1e21_V_per_m2": 10.4, "asymmetry": 0.28, "isotope": "191Ir", "quadrupole_coupling_size_MHz": 205, "highest_NQR_line_MHz": 104}, "S1": {"Vzz_1e21_V_per_m2": -5.17, "asymmetry": 0.81, "isotope": "33S", "quadrupole_coupling_size_MHz": 8.68, "highest_NQR_line_MHz": 4.79}, "S2": {"Vzz_1e21_V_per_m2": -6.64, "asymmetry": 0.03, "isotope": "33S", "quadrupole_coupling_size_MHz": 11.1, "highest_NQR_line_MHz": 5.57}, "S3": {"Vzz_1e21_V_per_m2": 3.25, "asymmetry": 0.94, "isotope": "33S", "quadrupole_coupling_size_MHz": 5.46, "highest_NQR_line_MHz": 3.1}, "S4": {"Vzz_1e21_V_per_m2": -4.49, "asymmetry": 0.29, "isotope": "33S", "quadrupole_coupling_size_MHz": 7.53, "highest_NQR_line_MHz": 3.82}, "S5": {"Vzz_1e21_V_per_m2": -11.6, "asymmetry": 0.27, "isotope": "33S", "quadrupole_coupling_size_MHz": 19.4, "highest_NQR_line_MHz": 9.83}, "S6": {"Vzz_1e21_V_per_m2": -3.2, "asymmetry": 0.57, "isotope": "33S", "quadrupole_coupling_size_MHz": 5.37, "highest_NQR_line_MHz": 2.83}}}, "structure": {"cell": {"a": 10.56, "b": 3.683, "c": 11.565, "beta": 116.24}, "sites": [["Bi", "2e", 0.0995, 0.25, 0.372], ["Ga", "2e", 0.6623, 0.25, 0.9211], ["Ir", "2e", 0.2516, 0.25, 0.7526], ["Ir", "2e", 0.4572, 0.25, 0.3532], ["S", "2e", 0.0499, 0.25, 0.7963], ["S", "2e", 0.2537, 0.25, 0.1446], ["S", "2e", 0.4587, 0.25, 0.7228], ["S", "2e", 0.6322, 0.25, 0.5699], ["S", "2e", 0.6399, 0.25, 0.107], ["S", "2e", 0.8554, 0.25, 0.3917]], "relaxed_in": "r²SCAN", "starting_structure": "a calculated one from the Open Quantum Materials Database"}, "ground_state": {"method": "r²SCAN", "program": "dft", "energy_above_hull_meV_per_atom": 28, "magnetic_order": "none"}, "notes_on_the_results": {"notes": ["The gradients are for atoms at rest. Vzz is the tensor's principal value of largest size. A coupling is the size of eQVzz/h, for the isotope's tabulated quadrupole moment Q (Stone, IAEA, INDC(NDS)-0833, 2021, and for Bi arXiv:2503.19488). A site's number counts its element's sites in the structure's order.", "By Löwdin's projections in the DFT code, Bi's p orbital along the axis of Vzz holds 0.84 electrons, and the two across it 0.70 each on average. These counts move charge from anions to cations, so they compare only between sites with like neighbours, and to about 0.03 electron. In our tests an imbalance of under 0.2 electron followed the gradient poorly.", "The gradient at Ir1 and Ir2 is less sure than the known error says.", "Where the asymmetry is near 1, Vzz's sign and axis say little.", "The remaining notes are on the crystal's structure and ground state.", "Spin–orbit coupling narrows the gap in r²SCAN little, if at all. In our tests on such compounds of Pb, Bi or Po, that gap was typically 20 to 30% narrower than HSE06's, which may itself be too wide."]}, "run_times": {"this_property": ["r²SCAN single point with electric field gradients (20 atoms, 100 k-points): 42 s on 4 vCPUs (Intel Xeon).", "r²SCAN single point (20 atoms, 100 k-points): 15 s on 16 vCPUs (AMD EPYC).", "Together these used 6.8 vCPU-minutes."]}}